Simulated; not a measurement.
{"formula": "CsTlSnSe2", "space_group": "C2/m", "property": "Bader charges", "method": {"name": "r²SCAN+rVV10, with Bader's analysis of the density", "program": "our DFT code", "known_error": "In our tests on over 100 crystals, our DFT code's and VASP's mean charges of an element differed by 0.01 e in the median, and by about 0.3 e at most, in perchlorates, where our DFT code's match a calculation with all the electrons."}, "notes": ["A Bader charge is not an oxidation state: in a salt it's usually smaller, and in an alloy it also counts how the atoms share the space.", "Our own script averages the atoms' charges, and gives any maximum of the density on a bond between two like atoms of a non-metal or metalloid to those atoms.", "The values leave out spin–orbit coupling.", "The remaining notes are on the crystal's structure and ground state.", "Without spin–orbit coupling, a narrow gap in r²SCAN+rVV10 of a compound of Sb, Te, Hg or Tl can be too wide as well as too narrow."], "caution": "The crystal's structure or ground state is in some doubt; see the notes after the results.", "structure": {"cell": {"a": 17.015, "b": 4.255, "c": 12.295, "beta": 126}, "sites": [["Cs", "4i", 0.2342, 0, 0.1983], ["Tl", "4i", 0.0999, 0, 0.4633], ["Sn", "4i", 0.4642, 0, 0.1175], ["Se", "4i", 0.1046, 0, 0.818], ["Se", "4i", 0.3573, 0, 0.6638]], "relaxed_in": "r²SCAN+rVV10", "starting_structure": "a calculated one from the Alexandria database"}, "values": {"mean_charges_e": {"Cs": 0.77, "Tl": 0.45, "Sn": 0.71, "Se": -0.96}, "mean_basin_volumes_Å3": {"Cs": 37.6, "Tl": 35.9, "Sn": 31.9, "Se": 36.8}}, "ground_state": {"method": "r²SCAN+rVV10", "program": "our DFT code", "energy_above_hull_meV_per_atom": 51, "magnetic_order": "none"}, "notes_on_the_results": {"notes": ["The remaining notes are on the crystal's structure and ground state.", "The crystal's strongest bonds, judged by their lengths, formed layers before its relaxation, and now form a three-dimensional network."]}, "run_times": {"this_property": ["Our DFT code, r²SCAN+rVV10 single point with Bader charges (10 atoms, 120 k-points): 17 s on 16 vCPUs (Intel Xeon)."]}}